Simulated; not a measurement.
{"material": "amorphous SiO₂/largely crystalline HfO₂ with an oxide layer of 75% Ti and 25% Li", "family": "dipole layers between amorphous silica and largely crystalline hafnia", "design": {"dopant": "Li", "codopant": "Ti", "share": 75}, "added_cations_1e14_per_cm2": {"Li": 1.81, "Ti": 5.44}, "method": "Learned potentials made this structure. NEP89 quenched the two films, and PET-MAD relaxed them, and then, with every mass set to 25 u, melted the middle of the stack at 5000 K, held it at 3200 K for 4.5 ps, cooled it to 1400 K in 9 ps and then to 100 K, and relaxed it. r²SCAN at 500 eV (PAW, Γ point, dipole correction) then relaxed it for up to 12 steps, towards 0.12 eV/Å. Atoms tagged 0 stayed where the potentials put them, and those tagged 2 moved as one body. The undoped stacks' and crystalline oxides' values were calculated beforehand in the DFT code, with the same PAW files. A threshold shift is the vacuum step of a blank, which is the same stack with a layer of HfO₂, less this stack's.", "check_against_measurements": "This method missed its check: for six elements, differences between mean shifts were 0.32 V off, where 0.25 was allowed and predicting no change gives 0.44. That supports a large change's direction, and not its size. The other quantities are unchecked. No measured shift was compared for Li. Measured with Ti alone, in other stacks: about +0.25 V for 1 nm of its oxide (Maeng et al., Applied Physics Letters 96, 082905, 2010).", "limits": "There is no silicon channel, gate metal or fixed charge, and the layer was put at the interface by hand. The potentials have no explicit long-range electrostatics. PET-MAD's energies favour large dipoles more than r²SCAN's do, so it probably exaggerates differences between layers. The slab's free faces can set its gap. The melt's height is fixed by an assumed volume for each oxide, which the added thickness mostly repeats.", "note": "This is one small glass. Its step scatters from glass to glass by 0.6 to 1.2 V, depending on the layer, so only the mean of many is a prediction. A state's shares are as the DFT code divides it among the atoms, and another division would give other shares.", "zero_of_the_shifts": "The blank only adds HfO₂ to HfO₂, which should shift nothing, yet its vacuum step lies 0.26 ± 0.05 V from that of the stack with no layer, for an unknown cause. So the zero of these shifts is unsure by about that much, and those from the blank were mostly more negative than the measured ones.", "threshold_shift_of_all_cells_V": {"mean": -0.454, "standard_error": 0.077, "cells": 128, "mean_from_the_stack_with_no_layer": -0.189}, "r2SCAN": {"vacuum_step_hafnia_less_silica_eV": -1.224, "slab_gap_eV": 3.022, "highest_filled_state_shares": {"Si": 0.0, "O": 0.95, "Hf": 0.05, "Ti": 0.0, "Li": 0.0}, "lowest_empty_state_shares": {"Si": 0.01, "O": 0.2, "Hf": 0.02, "Ti": 0.77, "Li": 0.0}, "threshold_shift_V": -0.285, "largest_force_left_eV_per_angstrom": 0.695, "dopants": {"Li": {"effective_coordination_number": 3.47, "oxygen_bond_angstrom": 2.039, "share_of_its_oxygens_on_Si": 0.0, "share_of_its_oxygens_on_Hf": 1.0}, "Ti": {"effective_coordination_number": 4.26, "oxygen_bond_angstrom": 1.868, "share_of_its_oxygens_on_Si": 0.46, "share_of_its_oxygens_on_Hf": 0.62}}, "Si_O_Si_bridges": 39, "oxygens_on_one_Si": 18, "O_O_bonds": 0}, "structure_from_the_learned_potentials": {"cell_angstrom": [10.5, 10.5, 29.0], "elements": "Si O O O O O O Si O Si O O Si O Si Si O O O O O O O Si O Si Si Si O Si O O Si O Si O O O Si Si O O O O O O Si Si O O O O O O Si Si O O O O O Si Si O O O O Si O Si O Si O Hf Hf O Hf Hf Hf O O Hf Hf O O Hf Hf O Hf O O O O O O O Hf O Hf Hf O O O Hf O O O O O O Hf O O Hf O O O Hf O O O Hf O O O Hf O Hf O O O O O O O Hf Hf O Hf Hf O O O O Ti O O Ti Ti O O O Ti O O Ti Li O Ti O O O Li O O", "tags": "000101010101000101100110101010011100000101101001111000110010110010111110122221212221221211212122211112212211221111111222222112211121212112212111111111111111111111111", "positions_angstrom": [[4.192, 7.309, 6.53], [10.113, 2.678, 7.206], [5.676, 0.878, 5.408], [4.439, 4.94, 12.354], [7.445, 2.252, 6.914], [8.925, 7.735, 11.53], [2.158, 2.069, 6.685], [5.281, 5.934, 16.413], [2.629, 6.923, 6.303], [5.878, 0.112, 16.242], [1.363, 6.406, 8.631], [2.348, 5.161, 10.777], [7.486, 5.762, 8.865], [6.693, 7.176, 8.752], [5.198, 10.013, 6.227], [8.368, 0.312, 10.051], [8.448, 8.192, 6.664], [7.714, 5.473, 10.432], [10.492, 2.613, 13.321], [10.499, 6.681, 6.263], [5.989, 3.708, 5.54], [4.78, 5.868, 9.945], [1.431, 7.483, 11.032], [3.377, 1.341, 7.48], [5.518, 7.283, 17.378], [1.363, 6.176, 7.003], [6.323, 0.673, 12.12], [5.959, 2.256, 6.29], [2.989, 8.897, 12.366], [1.162, 3.162, 7.366], [6.44, 9.789, 7.248], [6.347, 2.053, 12.93], [1.178, 6.12, 10.213], [9.337, 10.439, 11.305], [8.837, 1.728, 7.511], [5.156, 6.067, 6.171], [8.263, 9.516, 9.067], [6.666, 4.734, 7.91], [5.213, 7.354, 9.368], [1.564, 2.308, 13.033], [4.788, 8.552, 5.624], [4.83, 0.072, 12.088], [4.983, 8.449, 10.522], [4.737, 2.256, 7.39], [6.91, 0.724, 10.649], [1.644, 3.34, 8.922], [6.424, 5.077, 6.316], [4.52, 8.982, 11.978], [2.994, 8.98, 15.414], [3.908, 3.249, 10.282], [6.952, 1.274, 15.835], [8.926, 6.031, 8.181], [8.643, 1.626, 9.118], [3.774, 10.405, 6.896], [6.66, 8.787, 13.88], [8.884, 6.091, 11.429], [4.245, 7.67, 8.128], [7.83, 5.786, 5.816], [5.403, 8.153, 13.085], [1.404, 4.589, 6.68], [9.378, 10.324, 14.397], [1.761, 7.875, 12.556], [8.938, 6.659, 6.671], [8.978, 0.225, 6.899], [7.201, 10.026, 12.935], [2.813, 1.052, 8.978], [10.256, 5.554, 10.706], [2.53, 2.39, 9.962], [1.873, 2.02, 11.429], [3.919, 4.803, 10.802], [8.648, 5.524, 12.9], [8.029, 9.513, 7.456], [3.802, 5.983, 15.666], [9.477, 1.502, 23.165], [4.229, 9.335, 22.064], [0.73, 7.896, 23.588], [5.978, 1.5, 23.166], [6.305, 2.794, 14.706], [9.477, 6.751, 23.164], [3.986, 1.52, 19.651], [2.479, 8.219, 21.772], [7.727, 9.338, 22.067], [2.479, 6.748, 23.161], [4.259, 4.222, 19.891], [0.725, 5.456, 23.531], [0.728, 4.085, 22.062], [9.407, 5.906, 19.452], [7.723, 5.458, 23.538], [2.176, 0.559, 19.426], [8.518, 10.069, 17.22], [7.729, 2.65, 23.591], [5.416, 4.74, 17.575], [5.978, 2.971, 21.776], [4.446, 9.442, 19.917], [7.729, 7.9, 23.592], [4.228, 7.897, 23.59], [7.727, 4.088, 22.065], [8.008, 3.764, 14.894], [8.311, 6.015, 14.854], [5.907, 0.436, 19.525], [9.513, 7.869, 18.554], [2.478, 2.968, 21.77], [4.226, 2.647, 23.59], [7.676, 8.358, 17.893], [7.723, 0.209, 23.54], [9.466, 0.249, 21.58], [0.47, 8.631, 13.152], [8.16, 7.084, 16.511], [0.731, 2.647, 23.589], [2.474, 0.244, 21.579], [2.516, 5.663, 19.446], [7.611, 4.396, 19.936], [0.853, 6.751, 19.484], [2.495, 0.376, 15.925], [10.181, 5.069, 15.187], [7.467, 6.876, 19.375], [2.469, 1.82, 17.548], [0.729, 9.335, 22.063], [9.477, 8.223, 21.776], [5.973, 0.248, 21.58], [0.725, 0.206, 23.533], [4.228, 4.086, 22.063], [2.475, 5.494, 21.578], [0.488, 1.639, 19.262], [6.122, 2.147, 18.451], [5.978, 6.748, 23.164], [5.972, 5.497, 21.578], [5.979, 5.583, 19.507], [2.789, 9.672, 18.014], [2.482, 4.291, 17.948], [4.229, 0.206, 23.535], [4.521, 3.592, 14.877], [5.979, 8.221, 21.776], [10.178, 2.291, 16.314], [9.466, 5.498, 21.579], [4.19, 2.942, 18.259], [0.684, 3.244, 18.151], [9.478, 2.972, 21.776], [2.478, 1.499, 23.163], [0.913, 8.352, 18.1], [4.228, 5.455, 23.534], [6.308, 5.691, 15.208], [2.736, 7.213, 17.827], [0.853, 4.287, 19.946], [2.361, 7.337, 15.535], [0.681, 10.179, 16.702], [2.263, 6.726, 13.664], [9.287, 9.171, 12.68], [4.178, 8.306, 18.438], [4.484, 0.894, 16.029], [6.141, 9.319, 15.303], [0.774, 7.469, 16.234], [3.566, 4.828, 13.927], [9.545, 4.462, 18.087], [2.058, 1.222, 14.162], [9.589, 0.366, 16.034], [9.556, 0.07, 19.718], [5.804, 9.844, 17.721], [9.826, 3.414, 14.835], [7.543, 9.764, 19.812], [0.86, 9.536, 19.856], [7.997, 7.916, 13.965], [7.801, 3.266, 18.456], [4.295, 6.854, 19.684], [2.248, 3.748, 13.47]]}, "structure_after_r2SCAN": {"cell_angstrom": [10.5, 10.5, 29.0], "elements": "Si O O O O O O Si O Si O O Si O Si Si O O O O O O O Si O Si Si Si O Si O O Si O Si O O O Si Si O O O O O O Si Si O O O O O O Si Si O O O O O Si Si O O O O Si O Si O Si O Hf Hf O Hf Hf Hf O O Hf Hf O O Hf Hf O Hf O O O O O O O Hf O Hf Hf O O O Hf O O O O O O Hf O O Hf O O O Hf O O O Hf O O O Hf O Hf O O O O O O O Hf Hf O Hf Hf O O O O Ti O O Ti Ti O O O Ti O O Ti Li O Ti O O O Li O O", "tags": "000101010101000101100110101010011100000101101001111000110010110010111110122221212221221211212122211112212211221111111222222112211121212112212111111111111111111111111", "positions_angstrom": [[4.192, 7.309, 6.53], [10.113, 2.678, 7.206], [5.676, 0.878, 5.408], [4.345, 4.896, 12.415], [7.445, 2.252, 6.914], [8.864, 7.647, 11.525], [2.158, 2.069, 6.685], [4.954, 6.373, 16.019], [2.629, 6.923, 6.303], [5.497, 0.344, 15.716], [1.363, 6.406, 8.631], [2.349, 5.269, 10.803], [7.486, 5.762, 8.865], [6.693, 7.176, 8.752], [5.198, 10.013, 6.227], [8.294, 0.328, 10.014], [8.448, 8.192, 6.664], [7.701, 5.429, 10.429], [10.135, 2.881, 12.835], [10.499, 6.681, 6.263], [5.989, 3.708, 5.54], [4.793, 5.884, 10.001], [1.211, 7.563, 10.886], [3.377, 1.341, 7.48], [5.069, 7.691, 17.056], [1.363, 6.176, 7.003], [6.124, 0.784, 11.933], [5.959, 2.256, 6.29], [2.868, 8.887, 12.17], [1.162, 3.162, 7.366], [6.44, 9.789, 7.248], [6.134, 2.238, 12.614], [1.115, 6.12, 10.192], [9.259, 10.474, 11.258], [8.837, 1.728, 7.511], [5.156, 6.067, 6.171], [8.263, 9.516, 9.067], [6.666, 4.734, 7.91], [5.213, 7.354, 9.368], [1.195, 2.46, 12.766], [4.788, 8.552, 5.624], [4.628, 0.181, 11.877], [4.998, 8.485, 10.478], [4.737, 2.256, 7.39], [6.798, 0.737, 10.496], [1.644, 3.34, 8.922], [6.424, 5.077, 6.316], [4.4, 9.075, 11.859], [2.426, 9.045, 15.066], [3.879, 3.276, 10.292], [6.5, 1.572, 15.363], [8.926, 6.031, 8.181], [8.643, 1.626, 9.118], [3.774, 10.405, 6.896], [6.533, 8.892, 13.749], [8.873, 6.015, 11.445], [4.245, 7.67, 8.128], [7.83, 5.786, 5.816], [5.207, 8.297, 13.064], [1.404, 4.589, 6.68], [9.11, 10.451, 14.07], [1.605, 7.937, 12.388], [8.938, 6.659, 6.671], [8.978, 0.225, 6.899], [6.962, 10.142, 12.795], [2.813, 1.052, 8.978], [10.244, 5.465, 10.719], [2.528, 2.397, 9.917], [1.734, 2.074, 11.283], [3.894, 4.824, 10.819], [8.68, 5.38, 12.928], [8.029, 9.513, 7.456], [3.466, 6.289, 15.348], [8.908, 2.04, 22.602], [3.66, 9.873, 21.502], [0.162, 8.434, 23.026], [5.409, 2.038, 22.603], [5.95, 3.135, 14.332], [8.908, 7.289, 22.601], [3.468, 2.114, 19.125], [1.91, 8.757, 21.209], [7.158, 9.876, 21.505], [1.91, 7.286, 22.598], [3.694, 4.799, 19.307], [0.156, 5.994, 22.968], [0.159, 4.623, 21.5], [8.714, 6.454, 18.837], [7.154, 5.996, 22.975], [1.709, 1.06, 18.851], [8.084, 10.625, 16.859], [7.16, 3.188, 23.029], [5.097, 5.194, 17.158], [5.41, 3.509, 21.213], [3.857, 10.011, 19.389], [7.16, 8.438, 23.029], [3.659, 8.435, 23.027], [7.158, 4.626, 21.503], [7.586, 4.132, 14.863], [8.103, 6.279, 14.932], [5.3, 1.016, 18.988], [8.96, 8.561, 18.19], [1.909, 3.506, 21.208], [3.657, 3.185, 23.027], [7.136, 8.953, 17.56], [7.154, 0.747, 22.977], [8.897, 0.787, 21.018], [0.39, 8.744, 13.06], [7.736, 7.114, 16.647], [0.162, 3.185, 23.026], [1.905, 0.782, 21.016], [1.906, 6.061, 18.896], [7.032, 4.999, 19.358], [0.208, 7.14, 18.892], [2.133, 0.556, 15.505], [10.018, 5.231, 15.111], [6.886, 7.556, 19.1], [2.252, 2.141, 16.872], [0.16, 9.873, 21.501], [8.908, 8.761, 21.214], [5.404, 0.786, 21.017], [0.156, 0.744, 22.97], [3.659, 4.624, 21.5], [1.906, 6.032, 21.016], [0.058, 2.111, 18.513], [5.575, 2.625, 17.805], [5.41, 7.286, 22.602], [5.403, 6.035, 21.015], [5.422, 6.218, 18.993], [2.299, 10.06, 17.513], [1.933, 4.743, 17.303], [3.66, 0.744, 22.973], [4.184, 3.81, 14.95], [5.41, 8.759, 21.214], [9.72, 2.638, 15.69], [8.897, 6.036, 21.016], [3.703, 3.495, 17.635], [0.098, 3.778, 17.46], [8.909, 3.51, 21.214], [1.909, 2.037, 22.6], [0.353, 8.805, 17.647], [3.659, 5.993, 22.972], [6.025, 6.241, 14.849], [2.182, 7.593, 17.333], [0.39, 4.684, 19.352], [1.775, 7.465, 15.314], [0.232, 10.52, 16.318], [1.945, 6.7, 13.435], [9.207, 9.203, 12.579], [3.637, 8.755, 17.991], [4.11, 0.746, 15.039], [6.215, 9.406, 15.261], [0.099, 7.729, 15.866], [3.204, 4.975, 13.831], [8.933, 4.834, 17.608], [1.496, 1.286, 13.815], [9.216, 0.756, 15.627], [9.06, 0.6, 19.107], [5.225, 10.33, 17.271], [9.414, 3.861, 14.233], [6.946, 10.288, 19.271], [0.374, 10.058, 19.329], [7.879, 8.014, 13.842], [7.14, 3.892, 17.818], [3.662, 7.417, 19.253], [1.956, 3.812, 13.352]]}, "run_times": ["melt and quench of 2 cells with the learned potential PET-MAD, 64 runs (165 atoms): 2,270 to 5,485 s each on 4 vCPUs (AMD EPYC, Intel Xeon).", "r²SCAN relaxation, 128 runs (165 atoms): 124 to 843 s each on 16 vCPUs (AMD EPYC, Intel Xeon).", "HSE06 single point, 4 runs (165 atoms): 485 to 1,230 s each on 16 vCPUs (AMD EPYC, Intel Xeon)."]}